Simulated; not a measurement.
{"formula": "Mg6Ga5Ge", "space_group": "Cmmm", "property": "optical response and colour of a metal", "method": {"name": "r²SCAN", "program": "dft", "known_error": "In our tests on 21 metals, its reflectance near 633 nm missed the measured one by 4 percentage points in the median, but by 19 to 28 in copper, TiN and AuAl₂, and in an earlier test by 38 in VN."}, "notes": ["The spectrum is that of independent particles, without local fields or spin–orbit coupling. The free electrons' damping isn't calculated, but taken as 0.1 eV. The transitions between bands are smeared by 0.1 eV, and their lifetimes, which would smooth peaks and dips, are left out.", "A reflectance is a flat surface's at normal incidence, and the colour is that of its mirror reflection in daylight. They and ε are means over polarisations. The film is free-standing and has that mean ε, and the sunlight is AM1.5G. The sphere is far smaller than the wavelength, and a value for a range is a mean over photon energy. The dip is the lowest clear local minimum from 390 to 750 nm, and its place is only rough.", "The lowest plasmon is taken as the first energy at which ε₁ rises through zero with an ε₂ under 2, or under 5 if that zero is sharp. The strongest peak of energy loss can lie far higher. Over 8 eV ε₁ often grazes zero, so the plasmon can be many eV wide, and another zero could have counted. Its energy hasn't been tested against measurement."], "values": {"unscreened_plasma_energy_of_free_electrons_eV": 8.87, "least_unscreened_plasma_energy_over_polarisations_eV": 8.2, "polarisation_of_plasmon_and_onset": "along b", "lowest_plasmon_eV": 13.45, "interband_onset_eV": null, "reflectance_percent": {"450 nm": 70, "550 nm": 69, "633 nm": 72, "650 nm": 72}, "permittivity_at_633_nm": {"ε1": -16, "ε2": 8.5}, "dip_in_reflectance": {"wavelength_nm": 520, "reflectance_percent": 65}, "interband_ε2": {"0.5 eV": 65, "0.75 eV": 24, "1 eV": 50, "1.25 eV": 20, "1.5 eV": 10, "2 eV": 8.6, "3 eV": 17, "5 eV": 2.5}, "plasmonic_quality_−ε1/ε2_at_633_nm": 1.8, "colour_CIELAB": {"L*": 87, "a*": 4, "b*": 0, "C*": 4}, "sunlight_absorbed_by_an_opaque_piece_percent": 17, "daylight_through_a_10_nm_film_percent": 24, "width_of_hyperbolic_range_eV": 0.0, "absorption_of_a_small_sphere_in_water_um2_per_um3": {"400 to 700 nm": 10, "700 to 1350 nm": 1.5}, "mean_interband_ε2_from_800_to_2500_nm": 30}, "structure": {"cell": {"a": 4.291, "b": 12.896, "c": 8.02}, "sites": [["Mg", "4k", 0, 0, 0.2567], ["Mg", "8n", 0, 0.3338, 0.2473], ["Ga", "2b", 0.5, 0, 0], ["Ga", "4i", 0, 0.1632, 0], ["Ga", "4j", 0, 0.1725, 0.5], ["Ge", "2c", 0.5, 0, 0.5]], "relaxed_in": "r²SCAN", "starting_structure": "a calculated one from the Alexandria database"}, "ground_state": {"method": "r²SCAN", "program": "dft", "energy_above_hull_meV_per_atom": 97, "magnetic_order": "none"}, "notes_on_the_results": {"notes": ["The free electrons' plasma energy is 8.87 eV (9.1 along a, 9.2 along b and 8.2 along c). The plasmon is given for light polarised along b, where the crystal conducts best. With the transitions between bands, the lowest plasmon lies at 13.45 eV, where that polarisation's ε₁ rises through zero and ε₂, with the free electrons' part, is 0.09.", "Up to 8 eV, the mean ε₂ of the transitions between bands has local peaks of 50 at 1.0 eV and 20 at 2.4 eV. For light polarised along b, the ε₂ of the transitions between bands is already over 1 at 0.3 eV, the lowest energy that is looked at, so no onset is given. A clear window, in which it stays under 1 just above the plasmon, is looked for only where the plasmon lies under 5 eV.", "At 633 nm, by axis, ε is −26 + 7.9i along a, −26 + 8.0i along b and 5.1 + 9.6i along c. Depending on the polarisation, it reflects 90% along a, 90% along b and 35% along c, a contrast of 54 points by the unrounded values.", "Between 0.5 and 5 eV, a small sphere of it in water absorbs with its most prominent peak at 1.84 eV, where its cross-section for each volume is 12 μm² per μm³ and ε is −3.8 + 6.0i for the polarisation that absorbs most. By 5 eV that cross-section has risen further, to 60. The sphere's plasmon needs ε₁ near −3.5 and a small ε₂.", "From 1.90 eV to 2.19 eV, ε₁ is negative for one polarisation and positive for another, and that is the widest of several such stretches. But to count as hyperbolic it has to be larger in size than ε₂ in both, and no such range is 0.05 eV wide. Within that stretch it comes nearest at 2.00 eV, where ε is −24 + 7.9i along a, −24 + 7.9i along b and 8.1 + 13i along c."]}, "run_times": {"this_property": ["r²SCAN single point with independent-particle optics (12 atoms, 300 k-points, 137 bands, k·p interpolation between the k-points): 2.5 min on 4 vCPUs (AMD EPYC)."]}}